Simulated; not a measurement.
{"property": "adsorption energy", "adsorbate": "N2H4", "adsorbate_name": "hydrazine", "adsorbate_formula": "H4N2", "surface": "bare monoclinic HfO₂(001)", "series": ["Adsorption of N2H4 on monoclinic HfO₂(001), changing how the surface is ended"], "definition": "The energy of the slab with one adsorbate, less those of the relaxed clean slab and the free adsorbate, so that a negative one means binding. It has no zero-point, thermal or spin–orbit term.", "method": "Plane-wave PAW DFT in our DFT code, with a dipole correction and Gaussian smearing of 0.01 eV, extrapolated to none. r²SCAN+rVV10 relaxed the slabs at a cutoff of 570 eV with the Γ point. rev-vdW-DF2, RPBE-D3, HSE06-D3 and ωB97M-V are self-consistent single points on those structures, at 510 eV (570 for ωB97M-V). D3 is the dftd3 library's, with zero damping for RPBE and Becke–Johnson damping for HSE06. VASP 6.6.1 repeated the main single points at 600 eV, from two starts of the spins and with a free moment. The free adsorbate is in a box, at Γ. Our DFT code's cutoffs are the middle of a smooth edge, and its single points have its search for lower electronic states. The slab's runs have no spin, and that with the adsorbate was tested for a magnetic state.", "slab": "The slab was cut from the bulk crystal, with 4 trilayers, of which the lowest is held. Its back is bare and relaxed. Its cell has 64 O and 32 Hf, and one adsorbate on one side, which is 0.95 per nm².", "search": "The learned potential PET-MAD with D3 proposed poses from 80 starts and 48 further moves. DFT took a few steps in 10 trials, and went on to relax 4. The search was for the whole molecule, and didn't look for its reactions, whose products may lie much lower. Starts were put in contact, so a barrier may lie between the gas and a structure here.", "known_errors": "Against 25 measured energies of small molecules on bare MgO, TiO₂ and ZnO, r²SCAN+rVV10 passed our check. It missed them by 0.12 eV on average (20% of their mean), always binding too strongly, and changes between like cases by 0.08 eV (23%). The other methods' errors in the energies were 9% in rev-vdW-DF2, 17% in RPBE-D3, 24% in HSE06-D3 and 19% in ωB97M-V. In 76 adsorptions of molecules on silicon and, less often, its oxide and nitride, mostly weak ones, the mean differences from our values corrected to CCSD(T) were 8% (0.05 eV) for r²SCAN+rVV10, 10% for rev-vdW-DF2, 12% for ωB97M-V, 15% for RPBE-D3 and 17% for HSE06-D3. In 70 random cases, two searches that were at least as thorough as this one differed by over 0.05 eV in five (by up to 1.2 eV, or about 50%), and in a sixth only one of them found a minimum with the molecule whole. So a lower structure is missed in a few per cent or more. In 25 cases, 1.3 to 2 times the area moved the energy by 0.02 eV on average (1%), and 0.19 at most. In 27 cases on nine crystalline faces, a slab half as thick again moved it by 0.01 eV on average (1%) and 0.08 at most, but on rutile TiO₂(110) the thickness moved it by up to 0.3 eV (12%).", "notes": ["The energies here count from a higher, metastable form."], "adsorption_energy_eV": {"r²SCAN+rVV10": -2.13, "rev-vdW-DF2": -1.87, "RPBE-D3": -1.66, "HSE06-D3": -2.01, "ωB97M-V": -2.11, "r²SCAN+rVV10 in VASP": -2.17}, "agreement": "The 5 functionals agree on the sign. They span 0.47 eV, or 22% of r²SCAN+rVV10's value.", "log10_of_the_desorption_rate_per_s": {"about": "Only an estimate, which takes the binding energy for the barrier. Its prefactor of 1e15 per second is assumed, and could be off by two or three powers of ten. Each 0.1 eV of error in the energy is about another, and r²SCAN+rVV10 mostly binds too strongly, so the true rate is probably higher, and may lie outside the range. A reaction may come first.", "150 °C": {"r²SCAN+rVV10": -10, "range_over_the_functionals": [-10, -5]}, "300 °C": {"r²SCAN+rVV10": -4, "range_over_the_functionals": [-4, 0]}}, "in_r²SCAN+rVV10": {"geometry": {"about": "A bond here is a distance within 0.4 Å of the sum of two covalent radii, or 0.3 Å with H.", "binding": "2 of its N are each bonded to 1 Hf of the surface. It donates 1 hydrogen bond.", "bonds_to_the_surface": {"adsorbate N (which had bonds to 2 H and 1 N) to surface Hf (which had bonds to 5 O)": {"ang": [2.34], "bond_index_ICOBI": [0.38]}, "adsorbate N (which had bonds to 2 H and 1 N) to surface Hf (which had bonds to 6 O)": {"ang": [2.4], "bond_index_ICOBI": [0.34]}}, "hydrogen_bonds_ang": [{"adsorbate N–H···O": 2.1}], "height_of_its_lowest_N_over_the_outermost_O_ang": 1.18, "its_most_changed_bonds_free_and_adsorbed_ang": {"N–H": [[1.011, 1.021], [1.011, 1.02], [1.015, 1.017], [1.015, 1.017]], "N–N": [[1.434, 1.43]]}, "largest_move_in_the_slab_but_for_H_ang": {"O": 0.38}, "shortest_distance_to_its_periodic_images_ang": 8.02}, "parts_of_the_energy_eV": {"straining_the_slab": 0.51, "straining_the_adsorbate": 0.06, "joining_the_two_in_those_shapes": -2.7}, "rVV10's_term_within_the_whole_eV": -0.27, "bader_charges_e": {"net_on_the_adsorbate's_atoms": 0.12, "at_its_closest_bonds_before_and_after": {"surface Hf (which had bonds to 5 O)": [2.65, 2.67], "adsorbate N (which had bonds to 2 H and 1 N)": [-0.69, -0.79], "surface Hf (which had bonds to 6 O)": [2.67, 2.69]}}, "dipole_of_the_free_adsorbate_debye": 1.91, "shift_of_the_vacuum_level_on_adsorption_eV": -1.27, "vibrations": {"about": "Harmonic and unscaled. The slab is fixed. Modes against the surface are rough, and those under 100 cm⁻¹ aren't listed.", "free_per_cm": [3555, 3549, 3451, 3439, 1686, 1671, 1332, 1302, 1119, 990, 799, 427], "adsorbed_per_cm": [3499, 3497, 3407, 3378, 1624, 1597, 1356, 1275, 1127, 1103, 1003, 710, 566, 351, 311, 238, 210, 141], "change_of_zero_point_energy_on_adsorption_eV": 0.13}, "other_relaxed_structures": [{"binding": "2 of its N are each bonded to 1 Hf of the surface. It donates 2 hydrogen bonds.", "closest_bonds": ["adsorbate N (which had bonds to 2 H and 1 N) to surface Hf (which had bonds to 5 O), 2.34 Å", "adsorbate N (which had bonds to 2 H and 1 N) to surface Hf (which had bonds to 6 O), 2.37 Å"], "energy_from_the_same_zero_eV": -2.12}, {"binding": "1 of its N is bonded to 1 Hf of the surface. It donates 3 hydrogen bonds.", "closest_bonds": ["adsorbate N (which had bonds to 2 H and 1 N) to surface Hf (which had bonds to 5 O), 2.31 Å"], "energy_from_the_same_zero_eV": -1.85}], "structure": {"about": "In Å, from the slab's nearest atom, with z along the outward normal.", "cell_ang": [[10.179, 0.0, 0.0], [0.0, 10.368, 0.0], [0.0, 0.0, 27.0]], "adsorbate": ["N 0.91 -2.44 1.14", "N -0.51 -2.56 1.06", "H 1.24 -2.07 2.03", "H 1.30 -3.38 1.00", "H -0.89 -1.61 1.02", "H -0.91 -3.07 1.84"], "nearest_atoms_of_the_slab": ["O 0.00 0.00 0.00", "Hf 1.37 -1.26 -0.83", "O -2.69 -2.44 -0.22", "O -0.02 -5.07 0.02", "Hf -1.22 -3.64 -0.96", "O 3.12 -2.40 -0.36", "O 0.45 -2.72 -1.90", "O 2.50 -5.05 -1.63", "Hf 1.18 -6.33 -0.92", "Hf 4.09 -3.91 -1.19", "Hf -1.12 1.29 -1.13", "O -2.66 0.09 -1.64", "Hf -4.05 -1.11 -0.91"]}}, "orbital_levels_from_the_vacuum_eV": {"about": "A thin slab's edges differ from a thick crystal's, and may be those of either face. An empty level within 1.2 eV of the vacuum is left out.", "r²SCAN+rVV10": {"clean_slab_over_the_whole_zone": {"highest_filled": -7.39, "lowest_empty": -3.16}, "free_adsorbate": {"highest_filled": -6.03}, "with_the_adsorbate_on_the_mesh": {"highest_filled": -6.13, "lowest_empty": -1.87, "shares_of_those_on_the_adsorbate": [0.0, 0.0]}}, "HSE06": {"clean_slab_over_the_whole_zone": {"highest_filled": -8.09, "lowest_empty": -2.76}, "free_adsorbate": {"highest_filled": -6.9}, "with_the_adsorbate_on_the_mesh": {"highest_filled": -6.83, "lowest_empty": -1.47, "shares_of_those_on_the_adsorbate": [0.0, 0.0]}}}, "runs_below": "They are those on the slab with its adsorbate, and any that ran out of memory. The references' had like inputs, and are left out with their warnings. The first steps were stopped after six on purpose, which our DFT code can call a failure.", "run_times": ["search for poses with the learned potential PET-MAD-S 1.6.0 and D3 (102 atoms): 1,071 s on 16 vCPUs (AMD EPYC).", "r²SCAN+rVV10 first steps from several poses in our DFT code, 3 runs (102 atoms): 192 to 501 s each on 8 vCPUs (Intel Xeon).", "r²SCAN+rVV10 relaxation in our DFT code (102 atoms): 104 s on 8 vCPUs (Intel Xeon).", "r²SCAN+rVV10 forces at displaced structures, for vibrations, in our DFT code (102 atoms): 778 s on 8 vCPUs (AMD EPYC).", "r²SCAN+rVV10 single point in our DFT code, 3 runs (102 atoms): 131 to 264 s each on 8 vCPUs (AMD EPYC, Intel Xeon).", "rev-vdW-DF2 and RPBE single points in our DFT code (102 atoms): 46 s on 8 vCPUs (AMD EPYC).", "HSE06 single point in our DFT code (102 atoms): 487 s on 8 vCPUs (AMD EPYC).", "ωB97M-V single point in our DFT code (102 atoms): 3,018 s on 8 vCPUs (Intel Xeon)."]}